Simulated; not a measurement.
{"formula": "ScHfS3", "space_group": "P2_1/m", "property": "band gap", "method": {"name": "HSE06, without phonons or spin–orbit coupling", "program": "dft", "known_error": "In our tests HSE06 closed several narrow gaps, of up to 0.3 eV, and an optical one of 0.75 eV. A zero can also be false where the real crystal has a lower symmetry."}, "notes": ["The calculation keeps the crystal's symmetry, so it could miss a gap that needs orbitals or charges to order, or atoms to pair."], "structure": {"cell": {"a": 6.454, "b": 3.643, "c": 9.15, "beta": 102.82}, "sites": [["Sc", "2e", 0.2309, 0.25, 0.4816], ["Hf", "2e", 0.3621, 0.25, 0.8456], ["S", "2e", 0.5455, 0.25, 0.3392], ["S", "2e", 0.7404, 0.25, 0.9938], ["S", "2e", 0.9888, 0.25, 0.6721]], "relaxed_in": "r²SCAN", "starting_structure": "a calculated one from the Alexandria database"}, "values": {"band_gap_eV": 0.0}, "ground_state": {"method": "r²SCAN", "program": "dft", "energy_above_hull_meV_per_atom": 62, "band_gap_eV": 0.0, "band_gap_with_spin_orbit_eV": 0.0, "magnetic_order": "none"}, "run_times": {"this_property": ["HSE06 single point with band energies (10 atoms, 80 k-points, bands at 9 k-points): 33 s on 16 vCPUs (AMD EPYC)."]}}